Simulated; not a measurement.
{"formula": "Cs2Cu2P6O18·8H2O", "space_group": "P-1", "property": "Bader charges", "method": {"name": "r²SCAN+U (U = 3 eV on Cu), with Bader's analysis of the density", "program": "our DFT code", "known_error": "In our tests on over 100 crystals, our DFT code's and VASP's mean charges of an element differed by 0.01 e in the median, and by about 0.3 e at most, in perchlorates, where our DFT code's match a calculation with all the electrons."}, "notes": ["Sites are numbered by element in the order of the structure's list, and are given only where an element's atoms differ by 0.05 e or more.", "A Bader charge is not an oxidation state: in a salt it's usually smaller, and in an alloy it also counts how the atoms share the space.", "Our own script averages the atoms' charges, and gives any maximum of the density on a bond between two like atoms of a non-metal or metalloid to those atoms.", "The remaining notes are on the crystal's structure and ground state.", "In our tests on ten oxides and oxychlorides of divalent Cu, the gap in r²SCAN with a U missed measured ones by 0.4 eV on average, and was from 1.0 too narrow to 0.4 too wide.", "r²SCAN+U can choose the wrong magnetic order, or give one to a crystal that really has none."], "caution": "The crystal's structure or ground state is in some doubt; see the notes after the results.", "structure": {"cell": {"a": 7.564, "b": 8.601, "c": 9.793, "alpha": 101.96, "beta": 91.25, "gamma": 106.33}, "sites": [["Cs", "2i", 0.2236, 0.4122, 0.828], ["Cu", "1a", 0, 0, 0], ["Cu", "1h", 0.5, 0.5, 0.5], ["H", "2i", 0.0352, 0.9038, 0.7445], ["H", "2i", 0.114, 1.0016, 0.2412], ["H", "2i", 0.1643, 0.7761, 0.0369], ["H", "2i", 0.1777, 0.3094, 0.4593], ["H", "2i", 0.2559, 0.8795, 0.9245], ["H", "2i", 0.3092, 0.1961, 0.4373], ["H", "2i", 0.3166, 0.3058, 0.1419], ["H", "2i", 0.3917, 0.16, 0.0741], ["P", "2i", 0.2214, 0.7268, 0.5541], ["P", "2i", 0.3021, 0.6498, 0.2589], ["P", "2i", 0.4906, 1.0008, 0.2824], ["O", "2i", 0.01, 0.0039, 0.7994], ["O", "2i", 0.0441, 0.7218, 0.6178], ["O", "2i", 0.139, 0.836, 0.9666], ["O", "2i", 0.1814, 0.6934, 0.388], ["O", "2i", 0.1879, 0.6372, 0.1293], ["O", "2i", 0.2949, 0.2994, 0.497], ["O", "2i", 0.3053, 0.2203, 0.0567], ["O", "2i", 0.3117, 0.0303, 0.3232], ["O", "2i", 0.3302, 0.6185, 0.5923], ["O", "2i", 0.3542, 0.9144, 0.5884], ["O", "2i", 0.3747, 0.5102, 0.2748], ["O", "2i", 0.4401, 0.9546, 0.8491], ["O", "2i", 0.48, 0.8115, 0.2825]], "relaxed_in": "r²SCAN+U (U = 3 eV on Cu)", "starting_structure": "a measured one from the Crystallography Open Database"}, "values": {"mean_charges_e": {"Cs": 0.93, "Cu": 1.35, "H": 0.64, "P": 3.86, "O": -1.46}, "charges_of_unlike_sites_e": {"O1": -1.24, "O2": -1.53, "O3": -1.26, "O4": -1.61, "O5": -1.55, "O6": -1.24, "O7": -1.24, "O8": -1.53, "O9": -1.52, "O10": -1.6, "O11": -1.54, "O12": -1.54, "O13": -1.61}, "mean_basin_volumes_Å3": {"Cs": 37.6, "Cu": 9.5, "H": 1.7, "P": 2.9, "O": 17.0}}, "ground_state": {"method": "r²SCAN+U", "program": "our DFT code", "energy_above_hull_meV_per_atom": 27, "magnetic_order": "ferromagnetic", "kind_of_order_is_decided_in_this_method": false}, "notes_on_the_results": {"notes": ["The basins leave out 2% of the cell, where the density is under 0.001 electrons per bohr³.", "The remaining notes are on the crystal's structure and ground state.", "The magnetic order is undecided, since the lowest states are too close to rank with confidence.", "The gap depends on the order: in r²SCAN+U and on the same k-points, another state, with opposed spins and no net moment, has a gap that is 0.06 eV wider."]}, "run_times": {"this_property": ["Our DFT code, r²SCAN+U single point with Bader charges (52 atoms, 72 k-points, spin-polarised): 2.3 min on 16 vCPUs (AMD EPYC)."]}}